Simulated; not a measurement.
{"formula": "La3CrIn3Ge2", "space_group": "P-62m", "property": "magnetocrystalline anisotropy and orbital moments", "method": {"name": "r²SCAN with spin–orbit coupling, in the projected form, by second variation, summed by tetrahedra", "program": "dft", "known_error": "On 20 ferromagnetic metals in our tests, given their measured structures and orders, it had the measured easy direction for 16 and the anisotropy constant within a factor of two for 10, but another order can reverse its sign. r²SCAN has no unique form for spins that can tilt. On 60 random magnets with small cells, in the DFT code but with smearing, older PAW data and coarser k-meshes, the spin–orbit part in its multicollinear form, which we trust less, differed from the projected form's by a median of 21%, and had the other sign for 6. In the projected form, second variation came within 10% of self-consistent runs for 56 of the 58 of those that had both."}, "notes": ["The anisotropy is for 0 K, and includes the dipolar energy. We haven't tested the orbital moments against measurements.", "The remaining notes are on the crystal's structure and ground state.", "r²SCAN puts the magnetic metals Cr, Fe and Co too low in energy beside many of their compounds, so one that has been made can seem unstable, most of all where that element is among its competing phases.", "r²SCAN can give a metal moments that are too large, or that the real one lacks, and can choose the wrong order."], "values": {"anisotropy_constant_MJ_per_m3": 0.17, "anisotropy_energy_meV_per_magnetic_atom": 0.25, "easy_axis": "c", "direction_is_clear_of_the_k_point_error": true, "orbital_moments_μB": {"spins along c": {"La": -0.005, "Cr": -0.026}, "spins along a": {"La": 0.001, "Cr": -0.032}}}, "structure": {"cell": {"a": 7.613, "c": 4.532}, "sites": [["La", "3f", 0.4086, 0, 0], ["Cr", "1a", 0, 0, 0], ["In", "3g", 0.7575, 0, 0.5], ["Ge", "2d", "1/3", "2/3", 0.5]], "relaxed_in": "r²SCAN", "starting_structure": "a calculated one from the Alexandria database"}, "ground_state": {"method": "r²SCAN", "program": "dft", "energy_above_hull_meV_per_atom": 23, "magnetic_order": "antiferromagnetic"}, "notes_on_the_results": {"notes": ["In the calculated order, spins are opposed in all of the Cr–Cr pairs at 4.53 Å. The real crystal's pattern can be another.", "Spin–orbit coupling is added to the collinear state by second variation. In r²SCAN the spin moments within atomic spheres are La ±0.03, Cr ±3.64 μB.", "The easy axis is c. Spins at right angles to it, along a, cost 0.248 meV per magnetic atom more, so K = 0.175 MJ/m³, to within about 0.019 from the k-points and how they are summed.", "In meV per magnetic atom, the energy along a less that along c is made of +0.283 from spin–orbit coupling in second variation with smearing, −0.002 from removing the smearing and −0.033 from the dipolar fields between the atoms (without a sample's shape). Half the change in each element's spin–orbit energy is La −0.012, Cr +0.100, In +0.152, Ge +0.045. That splits what two elements cause together equally between them, and would add up to the first part if second order were exact.", "Orbital moments are means over a site's atoms, projected on orthogonalised (Löwdin) atomic orbitals, in second variation, and positive where parallel to the atom's spin.", "The dipolar part is summed over the spin density of the run without spin–orbit coupling. It leaves out each atom's field on itself, taking an atom to be all the points that lie nearest to it. With touching spheres as the atoms, it would be −0.038 meV per magnetic atom, in place of −0.033.", "In its projected form, r²SCAN sees the spin density only along the direction that is being tested, so a tilt of the spins away from that direction has no exchange field.", "The finest k-mesh has 800 points. The directions' energies are summed on it by tetrahedra, which have no smearing but converge more slowly with the k-mesh. The density, the spin and orbital moments and the elements' shares have a Gaussian smearing of 0.1 eV. The PAW data and the cutoff, of 528 eV, are the defaults of the DFT code."]}, "run_times": {"this_property": ["r²SCAN single point (18 atoms, 100 k-points, spin-polarised): 25 s on 8 vCPUs (Intel Xeon).", "NumPy and SciPy, dipolar sum over the spin density: 7 s on 8 vCPUs (Intel Xeon).", "r²SCAN single point with force-theorem magnetic anisotropy, continued from the converged state (18 atoms, 100 k-points, 800-point k-mesh for the non-self-consistent bands, spin-polarised): 5.7 min on 8 vCPUs (Intel Xeon).", "Together these used 50 vCPU-minutes."]}}